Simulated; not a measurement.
{"formula": "Co(C10H8N2)(C2O4)", "space_group": "C2", "property": "one free layer's structure and bands, and the energy to peel it off the crystal", "method": {"name": "r²SCAN+rVV10, with HSE06 for the gap that is marked so", "program": "dft", "known_error": "Layers with moments or a Hubbard U are all but untested against measurement, and in our tests of r²SCAN+rVV10 on others its exfoliation energies lay within the wide scatter of measurements for three crystals and 35% under the one measurement for a fourth, the gaps of 11 monolayers were on average a fifth narrower than tunnelling spectra give on a substrate (which itself narrows them), and the ionisation energies of three dichalcogenides were within 0.15 eV of the usual values on a substrate, so that with the narrow gaps their affinities came out 0.4 to 0.6 eV too large, while wide-gap BN's ionisation energy was 1.5 eV too small. Those tests were all without HSE06."}, "notes": ["The gap is called direct or indirect in the zone of the layer's magnetic cell.", "X lies along the layer's a, and Y along its b.", "The layer's values leave out spin–orbit coupling.", "The free layer keeps the order of spins that it has within the crystal, and no other was tried.", "The shortest contact between the crystal's layers is H–O.", "The layer was relaxed with about 14 Å of vacuum between its images, keeping its symmetry, and wasn't tested for distortions or unstable vibrations. Its cell is converged to about 0.3% by its stress, with any steps made between relaxations in fixed cells.", "The space group and the ground state are the bulk crystal's, as are the sizes of the errors in the later notes, though their warnings about the method hold for the layer too.", "The remaining notes are on the crystal's structure and ground state.", "Without a U, the gap in r²SCAN+rVV10 of a compound with moments on an open d shell can be several times too narrow.", "r²SCAN+rVV10 can choose the wrong magnetic order, or give one to a crystal that really has none."], "caution": "Some of these results are doubtful; see the notes after them.", "values": {"exfoliation_energy_meV_per_Å2": 14.3, "exfoliation_energy_meV_per_atom": 32, "layer_band_gap_eV": 1.04, "layer_gap_is_direct": null, "layer_least_direct_gap_eV": 1.12, "layer_least_direct_gap_at": "Γ", "layer_band_gap_hse06_eV": 2.52, "layer_ionisation_energy_eV": 4.24, "layer_electron_affinity_eV": 3.2, "layer_magnetic_order": "antiferromagnetic", "layer_thickness_between_outermost_nuclei_Å": 4.15, "layer_strain_when_freed_percent": {"least": -0.2, "greatest": 0.1}, "layer_spacing_in_the_crystal_Å": 5.39, "shortest_contact_between_layers_Å": 2.25}, "structure": {"free_layer": {"layer_group_in_its_standard_setting": "p211", "cell": {"a": 5.374, "b": 22.541, "gamma": 90.0}, "columns": ["element", "x", "y", "height_Å", "moment_within_its_sphere_μB"], "atoms": [["N", 0.0001, 0.3432, -0.001, 0.04], ["N", 0.0001, 0.8431, -0.001, -0.04], ["N", 0.0001, 0.1568, 0.001, 0.04], ["N", 0.0001, 0.6569, 0.001, -0.04], ["H", 0.8967, 0.4573, -2.076, 0.0], ["H", 0.8967, 0.9573, -2.076, 0.0], ["H", 0.1084, 0.043, -2.074, 0.0], ["H", 0.1084, 0.543, -2.074, 0.0], ["H", 0.9027, 0.3472, -1.985, 0.0], ["H", 0.9027, 0.8472, -1.985, 0.0], ["H", 0.0986, 0.1529, -1.984, 0.0], ["H", 0.0986, 0.6529, -1.984, 0.0], ["H", 0.0986, 0.3471, 1.984, 0.0], ["H", 0.0986, 0.8471, 1.984, 0.0], ["H", 0.9027, 0.1528, 1.985, 0.0], ["H", 0.9027, 0.6528, 1.985, 0.0], ["H", 0.1084, 0.457, 2.074, 0.0], ["H", 0.1084, 0.957, 2.074, 0.0], ["H", 0.8967, 0.0427, 2.076, 0.0], ["H", 0.8967, 0.5427, 2.076, 0.0], ["Co", 0.9984, 0.25, 0.0, 2.6], ["Co", 0.9984, 0.75, 0.0, -2.6], ["C", 0.9462, 0.435, -1.154, 0.0], ["C", 0.9462, 0.935, -1.154, 0.0], ["C", 0.058, 0.0651, -1.153, 0.0], ["C", 0.058, 0.5651, -1.153, 0.0], ["C", 0.9473, 0.3737, -1.114, 0.0], ["C", 0.9473, 0.8737, -1.114, 0.0], ["C", 0.0546, 0.1264, -1.111, 0.0], ["C", 0.0546, 0.6264, -1.111, 0.0], ["C", 0.4984, 0.2511, -0.778, 0.0], ["C", 0.4984, 0.7511, -0.778, 0.0], ["C", 0.0024, 0.0326, 0.0, -0.01], ["C", 0.0024, 0.4674, 0.0, -0.01], ["C", 0.0024, 0.5326, 0.0, 0.01], ["C", 0.0024, 0.9674, 0.0, 0.01], ["C", 0.4984, 0.2489, 0.778, 0.0], ["C", 0.4984, 0.7489, 0.778, 0.0], ["C", 0.0546, 0.3736, 1.111, 0.0], ["C", 0.0546, 0.8736, 1.111, 0.0], ["C", 0.9473, 0.1263, 1.114, 0.0], ["C", 0.9473, 0.6263, 1.114, 0.0], ["C", 0.058, 0.4349, 1.153, 0.0], ["C", 0.058, 0.9349, 1.153, 0.0], ["C", 0.9462, 0.065, 1.154, 0.0], ["C", 0.9462, 0.565, 1.154, 0.0], ["O", 0.2902, 0.252, -1.346, 0.04], ["O", 0.2902, 0.752, -1.346, -0.04], ["O", 0.7068, 0.2524, -1.344, 0.04], ["O", 0.7068, 0.7524, -1.344, -0.04], ["O", 0.7068, 0.2476, 1.344, 0.04], ["O", 0.7068, 0.7476, 1.344, -0.04], ["O", 0.2902, 0.248, 1.346, 0.04], ["O", 0.2902, 0.748, 1.346, -0.04]], "relaxed_in": "r²SCAN+rVV10"}, "bulk_crystal": {"cell": {"a": 15.517, "b": 5.387, "c": 10.79, "beta": 133.45}, "sites": [["N", "4c", 0.1863, 0, 0.187], ["H", "4c", 0.0835, 0.601, 0.7768], ["H", "4c", 0.0866, 0.4012, 0.3928], ["H", "4c", 0.1934, 0.9078, 0.3791], ["H", "4c", 0.1966, 0.093, 0.0122], ["Co", "2a", 0, 0.9991, 0], ["C", "4c", 0.001, 0.499, 0.0728], ["C", "4c", 0.0653, 0.5009, 0.5652], ["C", "4c", 0.1287, 0.554, 0.7361], ["C", "4c", 0.1305, 0.4478, 0.5225], ["C", "4c", 0.2468, 0.9497, 0.3509], ["C", "4c", 0.2485, 0.0512, 0.1456], ["O", "4c", 0.0021, 0.2917, 0.127], ["O", "4c", 0.0023, 0.7065, 0.1271]], "relaxed_in": "r²SCAN+rVV10", "starting_structure": "a measured one from the Crystallography Open Database"}}, "ground_state": {"method": "r²SCAN+rVV10", "program": "dft", "energy_above_hull_meV_per_atom": 207, "magnetic_order": "antiferromagnetic"}, "notes_on_the_results": {"notes": ["The layer's gap comes out indirect, with its valence top at Γ and its conduction bottom at X, but by under 0.1 eV, too little for the method to settle.", "In HSE06, by the DFT code, at the same positions and without spin–orbit coupling, the layer's gap is 2.52 eV. The crystal's gap in HSE06 is 3.12 eV.", "The cell given is the layer's magnetic one, with 2 times the area of its chemical cell.", "The remaining notes are on the crystal's structure and ground state.", "The crystal's structure is within 0.1 Å of space group I222.", "The crystal's relaxation began in space group Imm2 with 27 atoms in the primitive cell, and didn't keep that symmetry."]}, "run_times": {"this_property": ["r²SCAN+rVV10 single point, 16 runs (54 atoms, spin-polarised): from 20 s (25 k-points) to 38 s (5 k-points, cell with vacuum) on 16 vCPUs (AMD EPYC), summing to 6.8 min.", "r²SCAN+rVV10 relaxation in a fixed cell, 8 runs (54 atoms, spin-polarised): from 39 s (25 k-points, 7 steps) to 82 s (5 k-points, cell with vacuum, 11 steps) on 16 vCPUs (AMD EPYC), summing to 7.5 min.", "r²SCAN+rVV10 single point with band energies, 2 runs (54 atoms, 5 k-points, spin-polarised, cell with vacuum): 99 s (bands at 28 k-points) and 4.2 min (bands at 52 k-points) on 16 vCPUs (AMD EPYC).", "HSE06 single point with band energies, 2 runs (54 atoms, spin-polarised): 95 s (15 k-points, bands at 2 k-points) and 4.9 min (3 k-points, bands at 4 k-points, cell with vacuum) on 32 vCPUs (AMD EPYC).", "Together these used 8.8 vCPU-hours."]}}